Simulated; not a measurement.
{"formula": "BeSnAsP", "space_group": "I2_12_12_1", "property": "point defect", "of": {"defect": "Sn vacancy"}, "method": {"name": "r²SCAN supercell at one k-point, searched from several starting structures in PBEsol, corrected for its size, and set against HSE06's band edges", "program": "VASP 6.6.1, with our DFT code for the band edges and the permittivity, and pydefect 0.10.1 for the correction"}, "notes": ["Charges from +2 to −4 were calculated, in a supercell of 48 atoms whose images lie 10.3 Å apart. There, at one mean-value k-point, away from Γ, VASP relaxed 47 defect structures with PBEsol, and then, with r²SCAN, the best at each charge that the defect held. A relaxation stops, often at its first step in the second functional, once it is predicted to gain under 4 meV more in the first or 8 meV in the second, and that gain is counted. One that runs out of steps may have up to 50 meV left. The size correction (after Kumagai and Oba) uses a static permittivity of 12.4 to 12.6 by axis.", "At a charge of −2 or above, the vacancy's holes can bond the anions around it in many ways. So further starting structures brought those anions together, or moved one towards the empty site. The most promising new structures, if any, were also relaxed in r²SCAN, and count where it finds them clearly lower. A still lower one isn't ruled out."], "structure": {"cell": {"a": 5.509, "b": 5.508, "c": 11.087}, "sites": [["Be", "4c", 0, 0.25, 0.1321], ["Sn", "4c", 0, 0.25, 0.6268], ["As", "4b", 0.25, 0.443, 0], ["P", "4a", 0.2026, 0, 0.25]], "relaxed_in": "r²SCAN", "starting_structure": "a calculated one from the Open Quantum Materials Database"}, "values": {"host_band_gap_eV": 1.38, "stable_charges": [1, 0], "transition_levels": [{"charges": "+1/0", "above_valence_band_eV": 0.16, "below_conduction_band_eV": 1.22}], "formation_energy_with_fermi_level_at_valence_band_top_eV": {"+2": 1.98, "+1": 1.81, "0": 1.96, "-1": 4.28, "-2": 5.22, "-3": 6.45, "-4": 8.02}, "formation_energy_with_fermi_level_in_mid_gap_eV": 1.96, "growth_for_these_energies": {"favours_the_defect": "most", "chemical_potentials_from_elements_at_0_K_eV": {"Sn": 0.0}, "in_equilibrium_with": ["the phases into which the crystal would decompose, in its place", "elemental Sn"]}, "unpaired_electrons": {"+1": 1, "0": 0}, "capture_of_a_carrier": {"charge_before": 1, "captures": "electron", "zero_phonon_line_eV": 1.22, "relaxation_energy_eV": 0.27, "mean_phonon_energy_meV": 27, "huang_rhys_factor": 9.8, "classical_barrier_to_nonradiative_capture_eV": 0.86, "emission_peak_if_radiative_eV": 0.96, "emission_width_at_300_K_eV": 0.29}}, "ground_state": {"method": "r²SCAN", "program": "our DFT code", "energy_above_hull_meV_per_atom": 8, "magnetic_order": "none"}, "notes_on_the_results": {"notes": ["Aligned by the mean electrostatic potential, HSE06's valence-band top lies 0.23 eV below r²SCAN's, and its conduction-band bottom 0.15 eV above r²SCAN's, whose gap is 0.99 eV with the supercell's settings. These values leave out spin–orbit coupling, which narrows the ground state's gap by 0.04 eV. Unless it is said below, a deep level stays put while those edges move, so its depth changes by that edge's shift.", "No negative state was found to be stable in the gap (though the crossing (0/−3) lies only 0.12 eV inside the conduction band).", "At a charge of 0, one As atom nearby moves 2.4 Å, into the empty site, and then has 2 P at 2.42 Å and 1 As at 2.51 Å. At a charge of +1, with one unpaired electron and 34% of the atoms' spin on one Sn, one As atom nearby moves 2.4 Å, into the empty site, and then has 2 P at 2.40 to 2.44 Å and 1 As at 2.50 Å.", "At a charge of −4 it or the atoms near it can rearrange, but the best such structure that was found misses being stable by 0.54 eV where it comes nearest: its 2 nearest P (at first 2.54 Å away) move about 0.1 Å inwards, and its 2 nearest As (at first 2.59 Å away) move about 0.3 Å inwards.", "These energies put the crystal 8 meV per atom above its competing phases of other formulas, which is within the functional's error, so it is taken as level with them, which narrows the chemical potentials' range or fixes them.", "At a charge of +1 the defect can capture an electron from the conduction-band bottom, which frees 1.22 eV. The atoms then move, by 3.6 amu^½ Å in mass-weighted distance, and give 0.27 eV to phonons, so the emission peaks at 0.96 eV. Of that relaxation, 0.03 eV is the correction for the cell's size, mostly for the ions' polarisation beyond it. The motion and its forces are only those within the cell. By the forces that set off that motion, the phonons' mean energy is 27 meV, and so the Huang–Rhys factor is 9.8. That makes the band 0.20 eV wide at half its height in the cold, and 0.29 eV at 300 K. The two states' parabolas cross 0.86 eV up, which is the classical barrier to capture without light. Any error in HSE06's gap passes into these energies. Stiff modes rule the phonons' mean energy, so the Huang–Rhys factor is a lower bound. In our tests in GaN, this method's emission peaks were 0.15 to 0.9 eV too low.", "At a charge of +2, where it isn't stable, the last carriers may be the band's own, which only so small a cell holds near the defect. The size correction reaches 3.8 eV, so the energy at a charge of −3 and −4 is less sure. The level (+1/0) lies inside r²SCAN's own valence band, and would leave the gap if it moved with that edge to HSE06's. At a charge of 0 and +1 it has in effect become As on Sn's site beside a vacancy of As. No barrier to that change was calculated, so a plain vacancy may persist, with other levels. Only the nearest neighbours are listed, so longer bonds may be left out.", "The remaining notes are on the crystal's structure and ground state.", "At its size, the gap in r²SCAN is typically 20 to 40% too narrow, by our tests, and can be under half the real one."], "on_the_method": {"known_error": "This sort of defect wasn't checked systematically, but donors' levels deeper than 0.1 eV were 0.4 eV from measured ones on average, and anion vacancies' 0.6 eV; formation energies were 0.5 eV off for Schottky and Frenkel pairs, nearly all in halides, and a like calculation of neutral oxygen vacancies was 0.8 eV off."}}, "run_times": {"this_property": ["Our DFT code, r²SCAN single point (8 atoms, 48 k-points): 8 s on 4 vCPUs (AMD EPYC).", "Our DFT code, HSE06 single point with band energies (8 atoms, 5×5×5 k-mesh, bands at 4 k-points): 99 s on 16 vCPUs (AMD EPYC).", "Our DFT code, r²SCAN single point with band energies (8 atoms, 128 k-points, bands at 4 k-points): 10 s on 4 vCPUs (AMD EPYC).", "Our DFT code, r²SCAN DFPT Γ-point phonons, permittivity and Born charges with their ground state (8 atoms, 128 k-points, 432-point k-mesh for the density and further k-points of its own for the field's response): 3.2 min on 16 vCPUs (AMD EPYC).", "pydefect, finite-size charge corrections, 46 runs: 1 to 3 s each on 4 vCPUs, summing to 1.7 min.", "Its runs, timed or not, include those on the perfect crystal, and any on an element, but not those behind its hull of competing phases."]}}